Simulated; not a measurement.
{"formula": "CaYO(BO3)", "space_group": "Pnma", "property": "relaxed structure and formation energy", "method": {"name": "r²SCAN", "program": "dft", "known_error": "On oxides and halides in our tests, it missed measured formation enthalpies by 0.07 eV per atom and volumes by 1% on average. Its competing phases and elements may have used any of our builds. Put on one zero, their energies agreed within 0.13 meV per atom in nine of ten, but about one magnetic run in fifty ended in another state."}, "notes": ["A learned potential took the relaxation's first steps, and DFT finished it. No distortion of lower symmetry was looked for, except any that an order of spins or orbitals brings, so the crystal may be unstable against one.", "The hull is built from a list of measured and predicted phases of these elements, in the same method. Most of those were relaxed by a learned potential and then loosely by DFT, which in a few left the potential's cell as it was.", "In our tests the cohesive energies of 22 transition metals missed by 0.4 eV per atom on average, and a compound carries its elements' errors in proportion.", "A label such as O1 counts that element's sites, in the structure's order.", "Our list of phases has no other structure of this formula, so none was compared.", "The relaxed crystal is itself among the listed phases, one from the Materials Project.", "The gap in r²SCAN is typically 20 to 30% too narrow, by our tests."], "values": {"formation_energy_eV_per_atom": -3.382, "energy_above_hull_meV_per_atom": 0, "cohesive_energy_eV_per_atom": 6.78, "band_gap_eV": 4.95, "gap_is_direct": true, "least_direct_gap_eV": 4.95, "density_g_per_cm3": 3.77, "volume_Å3_per_atom": 12.82, "magnetic_order": "none", "dimensions_of_bonding": 3, "is_polar": false, "nearest_neighbours_Å": {"B–O": 1.38, "Y–O": 2.19, "Ca–O": 2.22}, "neighbours": {"Ca": "7 O (6 at 2.22 to 2.44 and 1 at 3.06 Å)", "Y": "7 O at 2.19 to 2.57 Å", "B": "3 O (1 at 1.38 and 2 at 1.39 Å)", "O1": "3 Y (2 at 2.19 and 1 at 2.23 Å) and 1 Ca at 2.22 Å", "O2": "1 B at 1.39 Å, 3 Ca (2 at 2.39 and 1 at 3.06 Å) and 1 Y at 2.57 Å", "O3": "1 B at 1.38 Å, 1 Ca at 2.39 Å and 2 Y at 2.43 Å", "O4": "1 B at 1.39 Å, 1 Y at 2.31 Å and 2 Ca at 2.44 Å"}, "shortest_distances_of_other_pairs_Å": {"Y–B": 2.85, "Ca–B": 3.14, "Y–Y": 3.4, "Ca–Ca": 3.58, "Ca–Y": 3.58}, "lowest_mixture_of_other_formulas": [{"formula": "Ca4YO(BO3)3", "space_group": "Cm", "share_of_atoms": 0.643, "formation_energy_eV_per_atom": -3.236, "structure_is_from": "the Materials Project"}, {"formula": "Y2O3", "space_group": "Ia-3", "share_of_atoms": 0.179, "formation_energy_eV_per_atom": -3.871, "structure_is_from": "the Materials Project"}, {"formula": "YBO3", "space_group": "Cmcm", "share_of_atoms": 0.179, "formation_energy_eV_per_atom": -3.377, "structure_is_from": "the Materials Project"}], "energy_above_that_mixture_meV_per_atom": -8}, "structure": {"cell": {"a": 10.445, "b": 3.58, "c": 9.599}, "sites": [["Ca", "4c", 0.0834, 0.25, 0.1698], ["Y", "4c", 0.1126, 0.25, 0.5875], ["B", "4c", 0.1997, 0.25, 0.8685], ["O", "4c", 0.0065, 0.25, 0.3856], ["O", "4c", 0.0676, 0.25, 0.8511], ["O", "4c", 0.2511, 0.25, 0.0006], ["O", "4c", 0.2761, 0.25, 0.7502]], "relaxed_in": "r²SCAN", "before_relaxation": {"source": "a calculated one from the Materials Project", "space_group": "Pnma", "cell": {"a": 10.505, "b": 3.64, "c": 9.671}, "sites": [["Ca", "4c", 0.0824, 0.25, 0.1691], ["Y", "4c", 0.1114, 0.25, 0.5887], ["B", "4c", 0.2012, 0.25, 0.8683], ["O", "4c", 0.0063, 0.25, 0.3852], ["O", "4c", 0.0682, 0.25, 0.8507], ["O", "4c", 0.2517, 0.25, 0.0003], ["O", "4c", 0.2771, 0.25, 0.7495]]}}, "notes_on_the_results": {"notes": ["Through its 7 O, Ca shares edges with 4 Ca, 4 Y and 1 B, and corners with 2 Y and 4 B. Through its 7 O, Y shares edges with 4 Ca, 4 Y and 1 B, and corners with 2 Ca and 2 B. Through its 3 O, B shares edges with 1 Ca and 1 Y, and corners with 4 Ca and 2 Y.", "The formation energy is relative to fcc Ca, hcp Y (ferromagnetic in r²SCAN, unlike the real metal; the moments lower that metal by about 40 meV per Y atom), α-rhombohedral B and O₂ molecules.", "No moments survive from a start with parallel spins.", "The band gap is direct, at Γ."]}, "run_times": {"relaxation_and_ground_state": ["The learned potential PET-MAD, first guess at the structure, which DFT may not use (28 atoms): 13 s on 4 vCPUs (AMD EPYC).", "r²SCAN single point (28 atoms, 32 k-points, spin-polarised): 28 s on 4 vCPUs (Intel Xeon 6975P-C).", "r²SCAN single point (28 atoms, 108 k-points): 10 s on 16 vCPUs (Intel Xeon).", "r²SCAN relaxation (28 atoms, 32 k-points, 6 steps): 23 s on 4 vCPUs (Intel Xeon 6975P-C).", "r²SCAN single point with band energies, 2 runs (28 atoms, 32 k-points): 15 s (bands at 4 k-points) and 34 s (bands at 66 k-points) on 4 vCPUs (Intel Xeon 6975P-C).", "Together these used 10 vCPU-minutes."]}}